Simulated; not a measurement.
{"formula": "YNi2Sb2", "space_group": "P4/nmm", "property": "Bader charges", "method": {"name": "r²SCAN, with Bader's analysis of the density", "program": "our DFT code", "known_error": "In our tests on over 100 crystals, our DFT code's and VASP's mean charges of an element differed by 0.01 e in the median, and by about 0.3 e at most, in perchlorates, where our DFT code's match a calculation with all the electrons."}, "notes": ["Sites are numbered by element in the order of the structure's list, and are given only where an element's atoms differ by 0.05 e or more.", "A Bader charge is not an oxidation state: in a salt it's usually smaller, and in an alloy it also counts how the atoms share the space.", "Our own script averages the atoms' charges, and gives any maximum of the density on a bond between two like atoms of a non-metal or metalloid to those atoms.", "Electrons between the atoms, as in an electride, count as an atom's unless the density has a maximum there.", "The values leave out spin–orbit coupling."], "caution": "The crystal's structure or ground state is in some doubt; see the notes after the results.", "structure": {"origin_choice": 2, "cell": {"a": 4.396, "c": 9.929}, "sites": [["Y", "2c", 0.25, 0.25, 0.2346], ["Ni", "2a", 0.75, 0.25, 0], ["Ni", "2c", 0.25, 0.25, 0.6261], ["Sb", "2b", 0.75, 0.25, 0.5], ["Sb", "2c", 0.25, 0.25, 0.8733]], "relaxed_in": "r²SCAN", "starting_structure": "a calculated one from the Open Quantum Materials Database"}, "values": {"mean_charges_e": {"Y": 1.73, "Ni": -0.49, "Sb": -0.38}, "charges_of_unlike_sites_e": {"Ni1": -0.43, "Ni2": -0.54, "Sb1": -0.22, "Sb2": -0.54}, "mean_basin_volumes_Å3": {"Y": 16.6, "Ni": 15.4, "Sb": 24.3}}, "ground_state": {"method": "r²SCAN", "program": "our DFT code", "energy_above_hull_meV_per_atom": 93, "magnetic_order": "none"}, "notes_on_the_results": {"notes": ["The remaining notes are on the crystal's structure and ground state.", "Learned potentials relaxed some other structures of this formula and put them higher, and DFT didn't calculate them, so one may still be lower."]}, "run_times": {"this_property": ["Our DFT code, r²SCAN single point with Bader charges (10 atoms, 486 k-points): 35 s on 4 vCPUs (AMD EPYC)."]}}